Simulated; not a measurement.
{"conductor": "Cu (fcc)", "boundary": "Σ9 (114)[1-10] symmetric tilt boundary", "disorientation_deg": 38.9, "guest": "Ta", "series": ["The resistance that guests add to the Σ9 (114)[1-10] symmetric tilt boundary of Cu (fcc)", "The resistance that Ta adds to conductors' grain boundaries"], "method": "Landauer transmission at zero bias between two semi-infinite perfect crystals, from plane-wave PAW DFT in our DFT code, in r²SCAN, PBEsol and LAK (the meta-GGA of Lebeda, Aschebrock and Kümmel), all on one structure. The junction's potential comes from a slab of 128 atoms, with about 15 Å or more of each crystal, k-points that span 38 Å or more, a Gaussian smearing of 0.1 eV and no search for lower electronic states. Each crystal's potential comes from a bulk run of its own. The plane waves fade out smoothly around 450 eV in r²SCAN, 360 eV in PBEsol and 570 eV in LAK. The conductance per area, G, is averaged over the electrons' energies at 300 K, with the atoms at rest, and is summed over 664 inequivalent k-points in r²SCAN, which the program refined. With G₁ and G₂ the perfect crystals' ballistic conductances, the specific resistance is 1/G − (1/G₁ + 1/G₂)/2, a formula that takes the arriving electrons' directions to be randomised. 1 fΩ m² is 10⁻¹⁵ Ω m². Those sizes and methods are of the cell with 3.69 guests per nm². The clean boundary has the same cutoffs, in its own repeat.", "structure_found_by": "The clean boundary is flat, ordered and at 0 K. 12,279 trials on interatomic potentials, ranked by the learned potential PET-MAD, proposed its forms. r²SCAN relaxed the best in a periodic bicrystal, whose boundaries are about 11 Å apart, and this is the lowest that ended soundly, or the simplest that ties with it. It was then set between two perfect crystals at r²SCAN's lattice, which were held at the offset of that bicrystal's grains, and r²SCAN relaxed the 24 Å between them again, in a slab with about 7 Å or more of each. At 0.92 guests per nm², a learned potential proposed the guest's sites, r²SCAN relaxed 7 of them, and the lowest sound one was taken. Each denser cell starts from that site in a smaller repeat, with no new search, so it needn't be the lowest form at its coverage, and whether it would form wasn't calculated. Every cell was relaxed as a bicrystal with guests at one of its two boundaries, whose grains could part and slide, and then between perfect crystals as the clean one was. The guests are an ordered array, and not a random one. The dilute guest had no moment over 0.1 μB, so no cell has spin.", "tests": "On 15 ordered grain boundaries in 11 conductors, 25 Å of each crystal in the slab changed the resistance by at most 0.5%. Relaxing a region about 10 Å thicker around each of those boundaries changed its resistance by at most 2%. As a second code, SIESTA with TBtrans repeated 200 of our smaller ordered boundaries in PBEsol, on the same structures and by the same formula. Of those, 95 had a guest, and 183 were drawn at random. It gave no result on 2 more. Our DFT code's whole resistance differed from SIESTA's by a median 1.3%, and by at most 20%. In seven null tests, in which the guest was the host's own atom in a shaken supercell, the resistance came within 1.5% of the clean boundary's, and our margin for a real change is twice that. Without the refined run, what the guests add in the main method moved by a median 0.2% of the clean boundary's resistance, and by at most 3%, in 51 cells of 19 cases. A null test at copper's coherent twin was then 3.6% off, so without that run the margin is 7% at a boundary that reflects under a tenth.", "lab_check": "We found no usable measurement of what a known amount of an impurity adds to a boundary's resistance. On elemental metals' clean boundaries this method missed its lab check, as in earlier studies, since real polycrystals resisted up to several times as much.", "doubts": ["Some of these results are doubtful; see the notes after them."], "the_dilute_site": {"about": "In r²SCAN, PBEsol and RPBE, on r²SCAN's structures, scaled to each method's lattice, at a fixed length and at 0 K. A negative energy favours the boundary over the guest's lowest site in the bulk. In 20 tests, twice the area moved such an energy by about 0.04 eV on average (3 to 6% of the mean size), and by 0.2 eV at most. The lab check above isn't of these energies.", "sort": "in place of Cu", "distance_from_the_boundary's_plane_A": 1.99, "segregation_energy_eV": {"r²SCAN": -0.6, "PBEsol": -0.6, "RPBE": -0.45}}, "by_coverage": [{"guests_per_nm2": 0.92, "guests'_spacing_along_their_rows_and_between_those_A": [10.1, 10.7], "doubts": ["Some of these results are doubtful; see the notes after them."], "results": {"r²SCAN": {"specific_resistance_fOhm_m2": 0.323, "conductance_per_fOhm_m2": 0.8291, "perfect_crystal's_ballistic_conductance_per_fOhm_m2": 1.13, "percent_of_channels_reflected": 26.8, "program's_estimate_of_the_k_sum's_error_in_the_conductance_percent": 0.6}, "PBEsol": {"specific_resistance_fOhm_m2": 0.323, "conductance_per_fOhm_m2": 0.8308, "perfect_crystal's_ballistic_conductance_per_fOhm_m2": 1.14, "percent_of_channels_reflected": 26.8, "program's_estimate_of_the_k_sum's_error_in_the_conductance_percent": 0.6}, "LAK": {"specific_resistance_fOhm_m2": 0.324, "conductance_per_fOhm_m2": 0.8267, "perfect_crystal's_ballistic_conductance_per_fOhm_m2": 1.13, "percent_of_channels_reflected": 26.8, "program's_estimate_of_the_k_sum's_error_in_the_conductance_percent": 0.7}}, "clean_boundary's_specific_resistance_fOhm_m2": {"r²SCAN": 0.118, "PBEsol": 0.118, "LAK": 0.122}, "added_resistance_fOhm_m2": {"r²SCAN": 0.205, "PBEsol": 0.205, "LAK": 0.202}, "added_as_percent_of_the_clean": {"r²SCAN": 174, "PBEsol": 174, "LAK": 165}, "agreement": "All 3 methods with a value have it raise the resistance, by 165% to 174%.", "in_r²SCAN": {"guest's_neighbours_within_1.25_times_its_shortest_bonds_A": {"Cu": [2.58, 2.58, 2.68, 2.69, 2.69, 2.69, 2.69, 2.69, 2.72, 2.72, 2.74, 2.74, 2.74]}, "widening_over_the_clean_boundary_A": 0.05, "grains'_slide_from_the_start_A": 0.01, "largest_change_in_a_distance_under_3.5_A_from_the_start_A": 0.02, "guest's_Bader_charge_e": 1.21}, "notes_on_the_results": {"doubts": ["In r²SCAN and PBEsol and LAK this cell or the clean one lacks the second, refined self-consistent run, so their difference is less sure."]}}, {"guests_per_nm2": 3.69, "guests'_spacing_along_their_rows_and_between_those_A": [2.5, 10.7], "doubts": ["Some of these results are doubtful; see the notes after them."], "results": {"r²SCAN": {"specific_resistance_fOhm_m2": 0.509, "conductance_per_fOhm_m2": 0.718, "perfect_crystal's_ballistic_conductance_per_fOhm_m2": 1.13, "percent_of_channels_reflected": 36.6, "program's_estimate_of_the_k_sum's_error_in_the_conductance_percent": 0.5}, "PBEsol": {"specific_resistance_fOhm_m2": 0.514, "conductance_per_fOhm_m2": 0.7168, "perfect_crystal's_ballistic_conductance_per_fOhm_m2": 1.13, "percent_of_channels_reflected": 36.8, "program's_estimate_of_the_k_sum's_error_in_the_conductance_percent": 0.5}, "LAK": {"specific_resistance_fOhm_m2": 0.506, "conductance_per_fOhm_m2": 0.719, "perfect_crystal's_ballistic_conductance_per_fOhm_m2": 1.13, "percent_of_channels_reflected": 36.4, "program's_estimate_of_the_k_sum's_error_in_the_conductance_percent": 0.6}}, "clean_boundary's_specific_resistance_fOhm_m2": {"r²SCAN": 0.118, "PBEsol": 0.118, "LAK": 0.122}, "added_resistance_fOhm_m2": {"r²SCAN": 0.392, "PBEsol": 0.396, "LAK": 0.383}, "added_as_percent_of_the_clean": {"r²SCAN": 332, "PBEsol": 336, "LAK": 314}, "agreement": "All 3 methods with a value have it raise the resistance, by 314% to 336%.", "in_r²SCAN": {"guest's_neighbours_within_1.25_times_its_shortest_bonds_A": {"Ta": [2.53, 2.53], "Cu": [2.68, 2.68, 2.74, 2.76, 2.76, 2.76, 2.77, 2.8, 2.8, 2.81, 2.81]}, "widening_over_the_clean_boundary_A": 0.19, "grains'_slide_from_the_start_A": 0.01, "largest_change_in_a_distance_under_3.5_A_from_the_start_A": 0.18, "guest's_Bader_charge_e": 0.84}, "notes_on_the_results": {"doubts": ["In r²SCAN and PBEsol and LAK this cell or the clean one lacks the second, refined self-consistent run, so their difference is less sure."]}}], "the_boundary": {"about": "In r²SCAN, for the clean boundary in the periodic bicrystal. A bond joins atoms within 3.05 Å. An atom is disturbed if its neighbours lie, as a root mean square, over a tenth of the shortest bond from their places in either grain. The grains are distorted even in their middles, so the bicrystal's two boundaries interact. ", "lattice_constants_A": [3.576, 3.576, 3.576], "energy_J_m2": 0.664, "excess_volume_A3_per_A2": 0.12, "repeat's_area_A2": 27.1, "the_boundary's_plane_is": "a glide plane", "disturbed_atoms_per_nm2": 51.6, "net_bonds_missing_per_nm2": 7.4, "shortest_distances_A": {"bicrystal": {"Cu–Cu": 2.41}, "bulk": {"Cu–Cu": 2.53}}}, "structure_at_3.69_guests_per_nm2": {"guest's_place_among_the_atoms_between_counted_from_0": 23, "repeat_in_the_plane_A": [[2.5284, 0.0, 0.0], [0.0, 10.727, 0.0]], "lower_crystal": {"fills_the_heights_below_A": -0.379, "vectors_A": [[-2.5284, 0.0, 0.0], [0.0, -10.727, 0.0], [1.2642, -4.1716, 0.4214]], "atoms_A": [["Cu", 1.898, 8.03, 5.731]]}, "atoms_between_A": [["Cu", 1.899, 2.075, -0.168], ["Cu", 0.634, 8.624, 0.244], ["Cu", 1.899, 4.458, 0.679], ["Cu", 0.635, 0.285, 1.085], ["Cu", 1.899, 6.838, 1.515], ["Cu", 0.635, 2.675, 1.939], ["Cu", 1.899, 9.216, 2.335], ["Cu", 0.635, 5.06, 2.789], ["Cu", 1.899, 0.879, 3.182], ["Cu", 0.635, 7.432, 3.624], ["Cu", 1.899, 3.283, 4.049], ["Cu", 0.635, 9.799, 4.423], ["Cu", 1.899, 5.668, 4.914], ["Cu", 0.635, 1.486, 5.261], ["Cu", 1.899, 8.013, 5.743], ["Cu", 0.635, 3.904, 6.163], ["Cu", 1.899, 10.394, 6.474], ["Cu", 0.635, 6.246, 7.1], ["Cu", 1.899, 2.096, 7.326], ["Cu", 0.635, 8.625, 7.859], ["Cu", 1.9, 4.413, 8.345], ["Cu", 0.635, 0.307, 8.501], ["Cu", 0.636, 2.523, 9.461], ["Ta", 1.899, 6.82, 9.526], ["Cu", 1.899, 9.467, 9.918], ["Cu", 0.635, 4.619, 10.622], ["Cu", 0.635, 0.618, 10.971], ["Cu", 0.635, 8.216, 11.611], ["Cu", 1.899, 2.595, 11.702], ["Cu", 1.899, 6.101, 12.17], ["Cu", 1.899, 10.215, 12.715], ["Cu", 0.635, 4.102, 13.168], ["Cu", 0.635, 1.509, 13.725], ["Cu", 1.899, 7.993, 13.753], ["Cu", 1.899, 5.695, 14.592], ["Cu", 0.635, 9.863, 14.846], ["Cu", 1.899, 3.257, 15.19], ["Cu", 0.635, 7.466, 15.816], ["Cu", 1.899, 0.937, 15.992], ["Cu", 0.635, 5.024, 16.606], ["Cu", 1.899, 9.279, 16.959], ["Cu", 0.634, 2.672, 17.341], ["Cu", 1.898, 6.835, 17.853], ["Cu", 0.634, 0.325, 18.167], ["Cu", 1.898, 4.441, 18.676], ["Cu", 0.634, 8.646, 19.052], ["Cu", 1.898, 2.075, 19.469], ["Cu", 0.634, 6.239, 19.928], ["Cu", 1.898, 10.428, 20.294], ["Cu", 0.634, 3.849, 20.763], ["Cu", 1.898, 8.037, 21.159], ["Cu", 0.634, 1.47, 21.58], ["Cu", 1.898, 5.643, 22.015], ["Cu", 0.634, 9.817, 22.409], ["Cu", 1.898, 3.251, 22.851], ["Cu", 0.634, 7.432, 23.264]], "upper_crystal": {"fills_the_heights_above_A": 23.473, "vectors_A": [[2.5284, 0.0, 0.0], [0.0, 10.727, 0.0], [-1.2642, 4.1716, 0.4214]], "atoms_A": [["Cu", 0.634, 2.654, 17.362]]}}, "notes_on_the_results": {"doubts": ["Few or none of the search's random starts led straight to this form, so a lower one may well exist."]}, "run_times": ["r²SCAN relaxation between two leads, in our DFT code (90 atoms): 10 s on one H200.", "r²SCAN relaxation of a bicrystal and its third vector, in our DFT code, 2 runs (216 atoms): 149 to 510 s each on 32 vCPUs (Intel Xeon).", "r²SCAN relaxation between two leads, in our DFT code, in which at least one calculation stopped for want of memory: 903 s on 32 vCPUs (AMD EPYC).", "r²SCAN relaxation between two leads, in our DFT code (360 atoms): 44 s on one H100.", "r²SCAN transmission in our DFT code, 2 runs (128 to 512 atoms): 85 to 608 s each on one H100.", "PBEsol transmission in our DFT code, 2 runs (128 to 512 atoms): 89 to 537 s each on one H100.", "LAK transmission in our DFT code, 2 runs (128 to 512 atoms): 95 to 1,919 s each on one H100.", "r²SCAN relaxation of a bicrystal and its third vector, in our DFT code, 2 runs (54 atoms): 28 to 74 s each on 16 vCPUs (AMD EPYC, Intel Xeon 6975P-C).", "r²SCAN relaxation between two leads, in our DFT code (90 atoms): 170 s on 32 vCPUs (AMD EPYC 9755).", "r²SCAN transmission in our DFT code (128 atoms): 2,300 s on 32 vCPUs (Intel Xeon).", "PBEsol transmission in our DFT code (128 atoms): 1,462 s on 32 vCPUs (Intel Xeon).", "LAK transmission in our DFT code (128 atoms): 1,660 s on 32 vCPUs (AMD EPYC 9755)."]}